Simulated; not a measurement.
{"formula": "La3RhPd2InSn2", "space_group": "Amm2", "property": "electric field gradients and quadrupole couplings", "method": {"name": "r²SCAN", "program": "our DFT code", "known_error": "In our tests on 74 crystals, 83 quadrupole couplings of various elements lay typically 10% from the measured ones, and within 25% four times in five, though small ones can be far off."}, "notes": ["The gradients are for atoms at rest. Vzz is the tensor's principal value of largest size. A coupling is the size of eQVzz/h, for the isotope's tabulated quadrupole moment Q (Stone, IAEA, INDC(NDS)-0833, 2021). A site's number counts its element's sites in the structure's order.", "Spin–orbit coupling is left out, which can move the gradients at and beside In and Sn. In our tests it moved some heavy elements' by next to nothing, and Bi's in Bi₂Se₃ by over half.", "The gradient at Pd is what is left of large parts that cancel. In our repeats of gradients over 0.3 × 10²¹ V/m² that passed our other checks, our DFT code's and VASP's sizes differed by over a quarter at 3 of 36 sites of Pd and 12 of 55 of Pt."], "caution": "Some of these results are doubtful; see the notes after them.", "structure": {"cell": {"a": 4.259, "b": 13.221, "c": 7.601}, "sites": [["La", "2a", 0, 0, 0], ["La", "4d", 0, 0.2059, 0.3824], ["Rh", "2a", 0, 0, 0.6043], ["Pd", "4e", 0.5, 0.167, 0.0874], ["In", "2b", 0.5, 0, 0.3485], ["Sn", "4e", 0.5, 0.1221, 0.7072]], "relaxed_in": "r²SCAN", "starting_structure": "a calculated one from the Open Quantum Materials Database"}, "values": {"sites": {"La1": {"Vzz_1e21_V_per_m2": 6.91, "asymmetry": 0.47, "isotope": "139La", "quadrupole_coupling_size_MHz": 34.4, "highest_NQR_line_MHz": 7.2}, "La2": {"Vzz_1e21_V_per_m2": 8.37, "asymmetry": 0.48, "isotope": "139La", "quadrupole_coupling_size_MHz": 41.7, "highest_NQR_line_MHz": 8.73}, "Rh": {"Vzz_1e21_V_per_m2": 2.02, "asymmetry": 0.31}, "Pd": {"Vzz_1e21_V_per_m2": 17.7, "asymmetry": 0.06, "isotope": "105Pd", "quadrupole_coupling_size_MHz": 282, "highest_NQR_line_MHz": 84.5}, "In": {"Vzz_1e21_V_per_m2": 4.46, "asymmetry": 0.49, "Vzz_axis": "along c", "isotope": "115In", "quadrupole_coupling_size_MHz": 83.3, "highest_NQR_line_MHz": 13.6}, "Sn": {"Vzz_1e21_V_per_m2": 10.1, "asymmetry": 0.99}}}, "ground_state": {"method": "r²SCAN", "program": "our DFT code", "energy_above_hull_meV_per_atom": 7, "magnetic_order": "none"}, "notes_on_the_results": {"notes": ["By Löwdin's projections, In's p orbital along the axis of Vzz holds 0.69 electrons, and the two across it 0.78 each on average. These counts move charge from anions to cations, so they compare only between sites with like neighbours, and to about 0.03 electron. In our tests an imbalance of under 0.2 electron followed the gradient poorly.", "At La1, La2, Rh, Pd and Sn, a coarser mesh of k-points may change the gradient by up to a quarter, or by 0.04 × 10²¹ V/m² where it is small.", "Where the asymmetry is near 1, Vzz's sign and axis say little."]}, "run_times": {"this_property": ["Our DFT code, r²SCAN single point with electric field gradients, 2 runs (9 atoms): 29 s (960 k-points) and 44 s (1,920 k-points) on 16 vCPUs (AMD EPYC).", "Our DFT code, r²SCAN single point (9 atoms, 420 k-points): 69 s on 4 vCPUs (AMD EPYC).", "Together these used 24 vCPU-minutes."]}}